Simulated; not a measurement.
{"formula": "Ce2VO2Se2", "space_group": "C2/m", "property": "magnetic ordering temperature, exchange couplings and magnons", "method": {"name": "r²SCAN fit to collinear orders' energies, with a classical Monte Carlo", "program": "The DFT code and UppASD 6.0.2", "known_error": "On insulators in our tests, it came within a quarter of the measured ordering temperature for 8 of 17, and was mostly too high."}, "notes": ["These values belong to the calculated collinear order, which may well not be the real one, and another order would have others.", "The couplings are from the energies of collinear orders, with the relaxed crystal held. 33 runs were made, in cells of up to 14 atoms. The k-meshes have 72 to 135 points.", "The Curie–Weiss temperature is much rougher than an ordering temperature, and can have the wrong sign where couplings compete.", "The remaining notes are on the crystal's structure and ground state.", "r²SCAN leaves the 4f electron of trivalent Ce at the Fermi level, which can make an insulator a metal. A partly filled 4f shell has several states in r²SCAN, and a calculation can end in one that is up to 0.1 eV per atom above the lowest.", "Beside the open 4f shell of trivalent Ce, Eu or Yb, the gap in r²SCAN usually opens at the 4f levels, and was 4 to 8 times too narrow in our tests on five oxides.", "r²SCAN can choose the wrong magnetic order, or give one to a crystal that really has none."], "caution": "Some of these results are doubtful; see the notes after them.", "values": {"curie_temperature_K": null}, "structure": {"cell": {"a": 11.713, "b": 3.92, "c": 7.03, "beta": 122.33}, "sites": [["Ce", "4i", 0.1954, 0, 0.7421], ["V", "2a", 0, 0, 0], ["O", "4i", 0.1988, 0, 0.0822], ["Se", "4i", 0.4438, 0, 0.6942]], "relaxed_in": "r²SCAN", "starting_structure": "a calculated one from the Alexandria database"}, "ground_state": {"method": "r²SCAN", "program": "dft", "energy_above_hull_meV_per_atom": 0, "magnetic_order": "ferromagnetic", "kind_of_order_is_decided_in_this_method": false}, "notes_on_the_results": {"notes": ["Those differ slightly, which adds to the error of any difference between the runs, and can by itself fail a check.", "Because of the f moments of Ce, none of the figures below is given as a value.", "They are fitted to E = −Σ J e·e over pairs of unit vectors, so a positive J favours parallel spins. There are 20 couplings, out to 7.2 Å, which take in those of longer bonds. Of the couplings, 7 are too small to tell from none, and taken as none. The fit has no separate term for 3 bonds within that reach, the shortest at 6.61 Å, so their couplings are either missing or taken in by others. The fit misses the energies by 0.10 meV per spin, where those energies span 16 meV per spin. The spins are Ce 1.0 and V 3.0 μB, by the orders' net moments. Spin–orbit coupling is left out, and the functional describes the f moments of Ce badly, so what follows may be far from the truth.", "The chief couplings in meV, each with the first atom's number of such neighbours: Ce–V +3.5 (2 at 3.60 Å), +2.7 (1 at 3.60 Å), +0.9 (1 at 4.44 Å), +0.8 (2 at 5.32 Å), −0.12 (2 at 5.92 Å), +0.05 (2 at 7.21 Å); Ce–Ce +0.40 (2 at 3.70 Å), −0.29 (2 at 3.92 Å), +0.9 (1 at 3.98 Å), +0.15 (2 at 4.66 Å); V–V −8.4 (2 at 3.92 Å), −0.39 (4 at 6.60 Å), −1.5 (2 at 7.03 Å).", "All of one atom's couplings add up to: Ce +13.3, V +2.57 meV.", "Cooled in UppASD, the model ends in a spiral or canted state, 1.2 meV per spin below this order. That gain is 19.7% of the cooled state's energy. In that state the Ce–V pairs at 3.60 Å that are parallel in this order have a mean cosine of +0.58, and the V–V pairs at 3.92 Å that are parallel in this order have a mean cosine of −0.32.", "In a classical Monte Carlo (UppASD) the cooled state orders at 18 K, against 76 K in mean field. That state isn't the collinear order that was calculated. The Curie–Weiss temperature is −16 K for these classical spins.", "With the same couplings, quantum spins that all had one S would have mean-field and Curie–Weiss temperatures (S + 1)/S times as large as these classical ones. But the model's moments differ in size, and if the real spins do too, no such factor holds.", "The remaining notes are on the crystal's structure and ground state.", "The magnetic order is undecided, since the lowest states are too close to rank with confidence.", "The gap depends on the order: in r²SCAN and on the same k-points, another state, with opposed spins and no net moment, has a gap that is 0.17 eV wider."]}, "run_times": {"this_property": ["r²SCAN single point, 2 runs (7 atoms, 135 k-points, spin-polarised): 27 s each on 4 vCPUs (Intel Xeon).", "r²SCAN single point, 26 runs (14 atoms, spin-polarised): from 8 s to 69 s (both of those: 72 k-points) on 16 vCPUs, summing to 12 min.", "r²SCAN single point (7 atoms, 135 k-points, spin-polarised): 7.2 min on 4 vCPUs (Intel Xeon).", "r²SCAN single point, 4 runs (14 atoms, spin-polarised): from 2.3 min (80 k-points) to 7.8 min (72 k-points) on 16 vCPUs (Intel Xeon), summing to 17 min.", "UppASD, classical Heisenberg Monte Carlo temperature scan with the model's ground state (3 spins and 31 couplings per cell, supercells of some thousands of spins): 40 s on 16 vCPUs (AMD EPYC).", "Together these used 8.5 vCPU-hours."]}}